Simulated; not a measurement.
{"formula": "Ba3Pd3Sn2", "space_group": "Pnma", "property": "relaxed structure and formation energy", "method": {"name": "r²SCAN", "program": "dft", "known_error": "On alloys and other crystals with few anions or none in our tests, it missed measured formation enthalpies by 0.05 eV per atom and volumes by 1.5% on average. Its competing phases and elements may have used any of our builds. Put on one zero, their energies agreed within 0.13 meV per atom in nine of ten, but about one magnetic run in fifty ended in another state."}, "notes": ["A learned potential took the relaxation's first steps, and DFT finished it. No distortion of lower symmetry was looked for, except any that an order of spins or orbitals brings, so the crystal may be unstable against one.", "The values with spin–orbit coupling rest on a further run, with no atom moved. All the others leave it out.", "The hull is built from a list of measured and predicted phases of these elements, in the same method. Most of those were relaxed by a learned potential and then loosely by DFT, which in a few left the potential's cell as it was.", "In our tests the cohesive energies of 22 transition metals missed by 0.4 eV per atom on average, and a compound carries its elements' errors in proportion.", "The states at the Fermi level are averaged over about 0.1 eV.", "A label such as Ba1 counts that element's sites, in the structure's order.", "The formation energy is relative to bcc Ba, fcc Pd (ferromagnetic in r²SCAN, unlike the real metal; the moments lower that metal by about 10 meV per Pd atom) and grey Sn.", "Our list of phases has no other structure of this formula, so none was compared.", "r²SCAN puts grey tin, the reference for Sn, about 0.1 eV per atom too far below white tin, the metal (against the real difference in Mehl et al., arXiv:2010.07168). So a metal's formation energy can be about 0.1 eV too high for each Sn atom, as our fit to measured intermetallics also finds, with a wide scatter. That changes its energy above the hull only where elemental Sn is a competing phase."], "values": {"formation_energy_eV_per_atom": -0.762, "energy_above_hull_meV_per_atom": 26, "cohesive_energy_eV_per_atom": 3.88, "band_gap_eV": 0.0, "states_at_fermi_level_per_eV_per_atom": 0.47, "unenhanced_sommerfeld_coefficient_mJ_per_K2_per_mol_of_atoms": 1.1, "density_g_per_cm3": 6.68, "volume_Å3_per_atom": 30.11, "magnetic_order": "none", "formation_energy_with_spin_orbit_eV_per_atom": -0.76, "band_gap_with_spin_orbit_eV": 0.0, "states_at_fermi_level_with_spin_orbit_per_eV_per_atom": 0.47, "dimensions_of_bonding": 3, "is_polar": false, "nearest_neighbours_Å": {"Pd–Sn": 2.65, "Ba–Pd": 3.05}, "neighbours": {"Ba1": "4 Pd (1 at 3.12, 1 at 3.18 and 2 at 3.35 Å) and 4 Sn (2 at 3.56 and 2 at 3.62 Å)", "Ba2": "5 Pd (1 at 3.05 and 4 at 3.53 to 3.70 Å), 4 Sn at 3.58 to 3.84 Å and 1 Ba at 3.95 Å [1 more Sn at 4.13 Å]", "Pd1": "2 Sn at 2.84 Å and 6 Ba (2 at 3.12 to 3.18 and 4 at 3.60 to 3.64 Å)", "Pd2": "3 Sn (1 at 2.65, 1 at 2.69 and 1 at 2.70 Å), 1 Pd at 2.94 Å and 4 Ba at 3.05 to 3.70 Å", "Sn": "4 Pd at 2.65 to 2.84 Å and 6 Ba at 3.56 to 3.84 Å [1 more Ba at 4.13 Å]"}, "lowest_mixture_of_other_formulas": [{"formula": "Ba2Pd2Sn", "space_group": "Fdd2", "share_of_atoms": 0.625, "formation_energy_eV_per_atom": -0.762, "structure_is_by_analogy": true}, {"formula": "BaPdSn", "space_group": "P2_1/c", "share_of_atoms": 0.375, "formation_energy_eV_per_atom": -0.83, "structure_is_from": "OQMD"}], "energy_above_that_mixture_meV_per_atom": 26}, "structure": {"cell": {"a": 8.649, "b": 16.049, "c": 6.941}, "sites": [["Ba", "4c", 0.1246, 0.25, 0.1211], ["Ba", "8d", 0.0158, 0.6041, 0.3498], ["Pd", "4c", 0.2858, 0.25, 0.5323], ["Pd", "8d", 0.1268, 0.0411, 0.1034], ["Sn", "8d", 0.1706, 0.5899, 0.8673]], "relaxed_in": "r²SCAN", "before_relaxation": {"source": "a calculated one from the Alexandria database", "space_group": "Pnma", "cell": {"a": 8.659, "b": 16.267, "c": 6.966}, "sites": [["Ba", "4c", 0.1312, 0.25, 0.1212], ["Ba", "8d", 0.0089, 0.6055, 0.3493], ["Pd", "4c", 0.2883, 0.25, 0.5411], ["Pd", "8d", 0.1337, 0.0407, 0.0996], ["Sn", "8d", 0.1642, 0.5914, 0.8651]]}}, "notes_on_the_results": {"notes": ["The relaxed crystal is itself among the listed phases, one from Alexandria.", "No lower state came from starting with parallel spins."]}, "run_times": {"relaxation_and_ground_state": ["The learned potential PET-MAD, first guess at the structure, which DFT may not use (32 atoms): 11 s on 4 vCPUs (AMD EPYC).", "r²SCAN single point, 5 runs (32 atoms): from 17 s (108 k-points) to 79 s (40 k-points, spin-polarised, light settings) on 16 vCPUs, summing to 3.2 min.", "r²SCAN relaxation (32 atoms, 48 k-points, 7 steps): 87 s on 16 vCPUs (Intel Xeon).", "r²SCAN single point with band energies (32 atoms, 48 k-points, bands at 78 k-points): 1.7 min on 16 vCPUs (Intel Xeon).", "r²SCAN single point with density of states (32 atoms, 30 k-points, 240-point k-mesh for the density of states): 71 s on 16 vCPUs (Intel Xeon).", "r²SCAN+SOC single point with density of states (32 atoms, 30 k-points, 240-point k-mesh for the density of states): 3.7 min on 16 vCPUs (Intel Xeon).", "Together these used 3.0 vCPU-hours."]}}